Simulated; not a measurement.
{"formula": "K2PdO2", "space_group": "Immm", "property": "quasiparticle band gap", "method": {"name": "G₀W₀ from r²SCAN, without phonons or spin–orbit coupling, but for the values that name the coupling", "program": "dft", "known_error": "In our tests on nine compounds of Fe, Co, Ni, Ru or Pt without moments, whose gaps are under 3 eV, G₀W₀ from r²SCAN missed the measured gap by 0.25 eV on average, and was usually too wide."}, "notes": ["For the gap with spin–orbit coupling, each band edge is moved as the coupling moves it in r²SCAN.", "Excitons absorb light below this gap: by some tens of meV in a covalent semiconductor, by up to several tenths of an eV in an oxide, and by 1 to 4 eV where molecular ions or separate groups, such as NO₂⁻ or VO₄³⁻, hold them.", "The DFT code gives the quasiparticle levels, and our own scripts extrapolate them in plane waves and k-points and interpolate them onto a denser mesh of k-points.", "Coordinates of k are in the reciprocal axes of the conventional cell."], "caution": "Some of these results are doubtful; see the notes after them.", "values": {"band_gap_eV": 3.68, "gap_type": "indirect", "valence_top_at": "zone-boundary point k = (0.5, 0, 0.5)", "conduction_bottom_at": "near k = (0.33, 0.5, 0)", "least_direct_gap_eV": 3.9, "least_direct_gap_at": "zone-boundary point k = (0.5, 0.5, 0.5)", "numerical_error_eV": 0.06, "quasiparticle_weight_at_valence_top": 0.74, "quasiparticle_weight_at_conduction_bottom": 0.76, "gap_between_the_same_states_in_r²SCAN_eV": 1.8, "gap_between_the_same_states_with_bare_exchange_eV": 12.1, "band_gap_with_spin_orbit_eV": 3.68, "least_direct_gap_with_spin_orbit_eV": 3.9}, "structure": {"cell": {"a": 3.133, "b": 6.045, "c": 8.5}, "sites": [["K", "4i", 0, 0, 0.3245], ["Pd", "2b", 0, 0.5, 0.5], ["O", "4g", 0, 0.2208, 0]], "relaxed_in": "r²SCAN", "starting_structure": "a calculated one from the Materials Project"}, "ground_state": {"method": "r²SCAN", "program": "dft", "energy_above_hull_meV_per_atom": 0, "band_gap_eV": 1.8, "magnetic_order": "none"}, "notes_on_the_results": {"notes": ["On 192 k-points, with the screening and the empty bands cut off at 100 eV, G₀W₀'s gap is an unconverged 3.55 eV. Extrapolating the mesh, from 96 and 192 points, changes that by −0.02 eV. Extrapolating the basis, by runs with harder PAW files and cutoffs of up to 400 eV on a coarser mesh, and by a remainder that is fitted to higher cutoffs in small cells, changes it by +0.15 eV. The numerical error is about ±0.06 eV, mostly from the basis.", "G₀W₀ more than doubles r²SCAN's gap, so it depends more than usual on that start. In our tests on 14 such crystals, a start from HSE06 gave 0.1 to 1.3 eV more, with a median of 0.45.", "Spin–orbit coupling changes r²SCAN's gap by under 0.02 eV."]}, "run_times": {"this_property": ["G₀W₀@r²SCAN quasiparticle energies with their ground state, 4 runs (5 atoms): from 6 s (12 k-points, 207 bands, 100 eV screening cutoff) to 19 s (12 k-points, 790 bands, 260 eV screening cutoff) on 4 vCPUs, summing to 48 s.", "G₀W₀@r²SCAN quasiparticle energies with their ground state, 2 runs (5 atoms): 12 s (192 k-points, 207 bands, 100 eV screening cutoff) and 19 s (12 k-points, 1,486 bands, 400 eV screening cutoff) on 16 vCPUs (AMD EPYC).", "r²SCAN single point with band energies, 2 runs (5 atoms, 135 k-points): 5 s (bands at 37 k-points) and 5 s (bands at 3 k-points) on 4 vCPUs (AMD EPYC).", "r²SCAN+SOC single point with band energies (5 atoms, 135 k-points, with a search for the band edges over many further k-points): 8 s on 16 vCPUs (AMD EPYC).", "Together these used 14 vCPU-minutes."]}}